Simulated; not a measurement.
{"formula": "Na4LiFeF8", "space_group": "Cmmm", "property": "refractive index and optical absorption", "method": {"name": "r²SCAN+U by independent particles, moved to HSE06's gap, without excitons, local fields, phonons or spin–orbit coupling", "program": "dft", "known_error": "We have no test on magnets, and in our tests on 54 other crystals with direct gaps over 1.2 eV, it missed the refractive index measured below the gap by 3% on average."}, "notes": ["In a magnet one shift for all transitions is crude, and those within an ion's own shell, which colour many such crystals, are missing.", "The onsets share the error of HSE06's gap. In our tests on 44 magnetic insulators of 3d metals, HSE06 missed the measured gap, mostly an edge of absorption, by 0.7 eV on average, and was usually too wide.", "Coordinates of k are in the reciprocal axes of the conventional cell.", "The remaining notes are on the crystal's structure and ground state.", "In our tests on five chlorides and bromides, the gap in r²SCAN with a U was up to 1.5 eV too narrow. We have tested no fluoride, whose gap may be several eV too narrow.", "r²SCAN+U can choose the wrong magnetic order, or give one to a crystal that really has none."], "caution": "The crystal's structure or ground state is in some doubt; see the notes after the results.", "structure": {"cell": {"a": 6.54, "b": 9.032, "c": 6.344}, "sites": [["Na", "8m", 0.25, 0.25, 0.2373], ["Li", "2a", 0, 0, 0], ["Fe", "2d", 0, 0, 0.5], ["F", "4i", 0, 0.2117, 0], ["F", "4j", 0, 0.2172, 0.5], ["F", "8o", 0.2015, 0, 0.2764]], "relaxed_in": "r²SCAN+U (U = 2.5 eV on Fe)", "starting_structure": "a calculated one, made by putting other elements into a structure from the Materials Project or the Crystallography Open Database and relaxing it with the learned potential PET-OMat"}, "values": {"refractive_index_at_long_wavelengths": 1.36, "electronic_permittivity": 1.85, "refractive_index_at_589_nm": 1.37, "refractive_index_at_589_nm_by_polarisation": {"along a": 1.37, "along b": 1.36, "along c": 1.38}, "birefringence_at_long_wavelengths": 0.017, "birefringence_at_589_nm": 0.018, "abbe_number": 60, "onset_of_direct_absorption_at_1_per_μm_eV": 6.05, "onset_above_band_gap_eV": 0.94, "onset_of_direct_absorption_at_10_per_μm_eV": 6.12, "direct_absorption_at_589_nm_per_μm": 0, "efficiency_of_an_ideal_solar_cell_0.5_μm_thick_by_direct_absorption_percent": 0.0}, "ground_state": {"method": "r²SCAN+U", "program": "dft", "energy_above_hull_meV_per_atom": 43, "magnetic_order": "ferromagnetic", "kind_of_order_is_decided_in_this_method": false}, "notes_on_the_results": {"notes": ["Every transition is moved up by 1.47 eV, which makes the least direct gap 5.94 eV, as in HSE06. The band gap in HSE06 is 5.11 eV, and without a phonon or the flip of a spin nothing is absorbed between the two.", "The transition across r²SCAN+U's least direct gap, at the zone-boundary point k = (0, 0, 0.5), is forbidden or nearly so: its Kane energy 2|p|²/m is under 0.01 eV. No transition at that point up to 3.0 eV higher has a mean Kane energy of 1 eV.", "The polarisations' onsets lie close together: their spread, from where one reaches 1 per μm to where all do, is 0.04 eV.", "Up to 13 eV, the mean ε₂, smoothed by 0.1 eV, has peaks of 0.35 at 6.2 eV, 1.1 at 7.2 eV, 1.3 at 8.3 eV and 1.6 at 9.3 eV.", "The remaining notes are on the crystal's structure and ground state.", "The magnetic order is undecided, since the lowest states are too close to rank with confidence.", "The gap depends on the order: in r²SCAN+U and on the same k-points, another state, with opposed spins and no net moment, has a gap that is 0.07 eV wider."]}, "run_times": {"this_property": ["HSE06 single point with band energies (14 atoms, 36 k-points, bands at 4 k-points, spin-polarised): 26 s on 16 vCPUs (Intel Xeon).", "r²SCAN+U single point with independent-particle optics (14 atoms, 256 k-points, 105 bands, k·p interpolation between the k-points, spin-polarised): 35 s on 16 vCPUs (Intel Xeon).", "r²SCAN+U single point with independent-particle optics (14 atoms, 256 k-points, 1 k-point for the optics, 30 empty bands, spin-polarised): 22 s on 16 vCPUs (Intel Xeon).", "Together these used 22 vCPU-minutes."]}}